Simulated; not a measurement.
{"formula": "Y3O4Cl", "space_group": "Cmcm", "property": "orbital make-up of the electronic states", "method": {"name": "r²SCAN, with Löwdin's projections of the states", "program": "our DFT code", "known_error": "In our tests on 61 crystals, our DFT code and VASP agreed within 0.05 eV on a centre and 1 point on a share nine times in ten, but another choice of orbitals often changes a share by 10 to 60% of itself, and typically moves a centre by 0.1 eV, or by 0.3 for an early metal's d and 0.7 for a metal's p."}, "notes": ["Our DFT code projects the states on free atoms' orbitals, made orthogonal by Löwdin's method, and our own script averages over energy, so counts and shares are approximate.", "A shell's centre is the mean energy of the middle 80% of its filled states, over all its element's atoms, and its marks are the means around their 10% and 90% points. Its count includes its share of the bonds, so a formally empty shell has one too.", "What a shell has below the lowest energy that is counted, as in the 2s bands of N, O and F, is left out, so its count can be short.", "Energies are from the valence-band top, and states are counted down to −12 eV. A shell may have gaps between its marks, so its centre is a mean and needn't be a level. Weight in a distant band can pull a mark far out, and the centre too.", "The shares of the highest filled and the lowest empty state are means over any states that are degenerate with them. Those within 0.3 eV can differ, since a flatter band nearby can outweigh that state.", "The d shell of Y is wide enough to take in part of the neighbours' states, so its weight in the filled states can be too high.", "The remaining notes are on the crystal's structure and ground state.", "The gap in r²SCAN is typically 20 to 30% too narrow, by our tests."], "caution": "Some of these results are doubtful; see the notes after them.", "structure": {"cell": {"a": 4.025, "b": 11.62, "c": 11.602}, "sites": [["Y", "4c", 0, 0.3763, 0.25], ["Y", "8f", 0, 0.3204, 0.6013], ["O", "4c", 0, 0.5611, 0.25], ["O", "4c", 0, 0.8022, 0.25], ["O", "8f", 0, 0.267, 0.0886], ["Cl", "4a", 0, 0, 0]], "relaxed_in": "r²SCAN", "starting_structure": "a calculated one from the Materials Cloud three-dimensional crystals database, as copied in the data set Massive Atomic Diversity"}, "values": {"filled_shells": {"Y 4d": {"electrons_per_atom": 1.2, "centre_eV": -2.02, "lower_mark_eV": -3.0, "upper_mark_eV": -0.8}, "O 2p": {"electrons_per_atom": 4.9, "centre_eV": -1.43, "lower_mark_eV": -2.7, "upper_mark_eV": -0.4}, "Cl 3p": {"electrons_per_atom": 5.5, "centre_eV": -2.22, "lower_mark_eV": -3.1, "upper_mark_eV": -0.9}}, "shares_within_0.3_eV_of_the_valence_band_top_percent": {"O 2p": 94, "Y 4d": 3, "Cl 3p": 1, "the rest": 3}, "shares_within_0.3_eV_of_the_conduction_band_bottom_percent": {"Y 4d": 32, "O 2p": 4, "Cl 3p": 1, "the rest": 63}, "shares_of_the_highest_filled_state_percent": {"O 2p": 96, "Y 4d": 1, "the rest": 3}, "shares_of_the_lowest_empty_state_percent": {"Y 4d": 19, "O 2p": 3, "the rest": 78}}, "ground_state": {"method": "r²SCAN", "program": "our DFT code", "energy_above_hull_meV_per_atom": 13, "magnetic_order": "none"}, "notes_on_the_results": {"notes": ["The rest of the states lies in shells that aren't named, such as most elements' outer s, or in no orbital, as between the atoms. At the conduction-band bottom it is so large that the named shells are a poor description. Most metals' empty p shells aren't projected on, so their neighbours' counts and shares take in part of that weight."]}, "run_times": {"this_property": ["Our DFT code, r²SCAN single point with density of states (16 atoms, 147 k-points, 1,125-point k-mesh for the density of states): 22 s on 16 vCPUs (AMD EPYC)."]}}